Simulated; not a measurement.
{"formula": "Zr2PbC", "space_group": "P6_3/mmc", "property": "electric field gradients and quadrupole couplings", "method": {"name": "r²SCAN", "program": "dft", "known_error": "In our tests on 74 crystals, 83 quadrupole couplings of various elements lay typically 10% from the measured ones, and within 25% four times in five, though small ones can be far off."}, "notes": ["The gradients are for atoms at rest. Vzz is the tensor's principal value of largest size. A coupling is the size of eQVzz/h, for the isotope's tabulated quadrupole moment Q (Stone, IAEA, INDC(NDS)-0833, 2021).", "Spin–orbit coupling is left out, which can move the gradients at and beside Pb. In our tests it moved some heavy elements' by next to nothing, and Bi's in Bi₂Se₃ by over half.", "We haven't compared a gradient at Pb with measurement, so the known error doesn't cover it."], "caution": "Some of these results are doubtful; see the notes after them.", "values": {"sites": {"Zr": {"Vzz_1e21_V_per_m2": 4.11, "asymmetry": 0.0, "Vzz_axis": "along c", "isotope": "91Zr", "quadrupole_coupling_size_MHz": 17.5, "highest_NQR_line_MHz": 5.25}, "Pb": {"Vzz_1e21_V_per_m2": -67.1, "asymmetry": 0.0}, "C": {"Vzz_1e21_V_per_m2": 0.12, "asymmetry": 0.0}}}, "structure": {"cell": {"a": 3.407, "c": 14.862}, "sites": [["Zr", "4f", "1/3", "2/3", 0.5821], ["Pb", "2c", "1/3", "2/3", 0.25], ["C", "2a", 0, 0, 0]], "relaxed_in": "r²SCAN", "starting_structure": "a calculated one from the Materials Project"}, "ground_state": {"method": "r²SCAN", "program": "dft", "energy_above_hull_meV_per_atom": 0, "magnetic_order": "none"}, "notes_on_the_results": {"notes": ["At Pb and C, a coarser mesh of k-points may change the gradient by up to a quarter, or by 0.04 × 10²¹ V/m² where it is small."]}, "run_times": {"this_property": ["r²SCAN single point with electric field gradients (8 atoms, 3,456 k-points): 12 s on 16 vCPUs (AMD EPYC).", "r²SCAN single point with electric field gradients (8 atoms, 1,805 k-points): 15 s on 4 vCPUs (AMD EPYC).", "Together these used 4.2 vCPU-minutes."]}}